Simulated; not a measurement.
{"title": "A matched pair for the selective deposition of Ru: Ru(EtCp)₂, with SiMe₃(NMe₂) as the inhibitor, on F-covered TiN and on SiOCH", "precursor": "Ru(EtCp)₂ [bis(ethylcyclopentadienyl)ruthenium]", "inhibitor": "SiMe₃(NMe₂) [(dimethylamino)trimethylsilane]", "co-reactant": "H₂ [hydrogen]", "series": ["Selective deposition: Ru(EtCp)₂ [bis(ethylcyclopentadienyl)ruthenium], after SiMe₃(NMe₂) [(dimethylamino)trimethylsilane], on two surfaces. The first is each member in turn, and the second is methylated amorphous SiO₂ (a model of SiOCH), with 2.8 Si–CH₃ and 1.4 OH per nm²"], "method": "Plane-wave PAW DFT, on periodic slabs. Learned potentials quenched any glass and proposed the poses and paths, and r²SCAN+rVV10 refined the lowest, so it gives the structures, bond lengths and charges. The other functionals' energies are single points on those structures, with hybrids only where the slab has a gap. A lower pose or path may exist, and only a few sorts of first reaction were searched. On a layer those were up to three sorts at what is left of the surface, and one attack on the inhibitor.", "known_errors": "Such calculations failed our test of whether they predict a measured selectivity. A kinetic rule, which we fixed beforehand, turned their energies into a call of growth on one surface, on the other, or with no selectivity. It was right for 22 of 50 published cases (44%), where always saying “no selectivity” is right for 25. Of the 25 selective cases it got 6 and had 3 backwards, and it called 9 of the other 25 selective. Where all the functionals agreed it was right for 19 of 38. On 24 further cases it got 11, as does that same guess. This tests the slabs, the energies and that rule together, and says nothing of any one energy's accuracy. The simpler comparisons of rates that are given here weren't tested themselves, and neither they nor the methods' agreement should be read as a forecast of whether or where a film grows. Each surface is one small, ideal patch, which is taken to stay as it is. A rate is that of the most reactive site that was found, however scarce, so a face with few such sites can seem as reactive as one with many. Steps, grain boundaries, dirt, later reactions, the precursor's decomposition in the gas and the growth of nuclei are left out, so a ratio of first steps' rates isn't a film's selectivity. This method's transition states missed our check against measurements: r²SCAN+rVV10 put 18 of 19, mostly of small molecules on silicon and metals, lower against the gas than experiments do, and was off by 0.38 eV on average (76% of their mean size, or 3.7 decades in a rate at 250 °C), and rev-vdW-DF2 by 0.30 eV (59%). A second check judged r²SCAN+rVV10's mean errors by pass marks that we fixed beforehand. Its measurements are mostly of small molecules, and its desorptions mostly of weakly bound ones, near 200 K. The 55 free-energy barriers to desorption from metals were 22% off, mostly too high, which passes, but is no better than guessing one value for all (rev-vdW-DF2 was 30% off, mostly too low, and misses). Without Au and Ag r²SCAN+rVV10's error is 32%, which would miss. The 31 on bare oxides and graphite were 18% off, which passes (rev-vdW-DF2 was 29% off, and misses). The 20 prefactors of desorption were 1.5 decades off, mostly too high, which only just passes, but is no better than guessing one value for all. The 16 free-energy barriers to a first reaction on metals were 26% off, mostly too low, which misses (rev-vdW-DF2 was 26% off, mostly too low, and misses). The 14 free-energy barriers to a layer's decomposition on metals were 51% off, mostly too high, which misses, and is no better than guessing one value for all (rev-vdW-DF2 was 50% off, and misses). The worst was four times too high, in a perfect layer that left its fragments no free site, and 3 more layers gave no value. The 10 chances that a precursor reacts at a collision were 4.2 decades off, too high in 8, which misses, and is no better than guessing one value for all (rev-vdW-DF2 was 4.0 decades off, too high in 8, and misses). About half of those references are our estimates from the dose that saturates a face, whereas the calculation is for its best site. The 12 chances that H₂ or CH₄ reacts at a collision with a metal were 1.6 decades off, too high in 12, which passes (rev-vdW-DF2 was 1.0 decades off, too high in 10, and passes). The 43 full layers' densities were 27% off, which misses. On metals the outcome was right for 42 of 43 molecules that react on heating, and 18 of 27 that leave whole, which misses. Another 5 of its slowest cases hadn't ended. No rate was checked for a precursor of Mo, Ru or Hf, on a native oxide, or for any precursor on a layer. The SiOCH slab may not be in its lowest form. ", "definitions": "Energies are electronic ones, in eV, with no zero-point term. A binding energy, a top and a reaction energy count from the surface and the molecule apart, and are negative where they lie lower. A reaction's top is its highest saddle, or what stands in for one, and its products may lie higher still. Its barrier is that top above the whole molecule's bound state, as it's given. No barrier was searched between that state and the gas or a path's start, so the desorption barrier is taken as the binding's size. A reaction's values are those of the site where its path was followed, and its product may lie lower at another. A table of the fastest reaction's rates takes each method's own fastest at each temperature. But on a layer each reaction's way in from the gas was followed too, and gives the top where it's the harder step. A layer's loss counts from the intact layer, with any co-reactant apart. It's that of one of the better-held molecules, so a weaker one may go sooner, and the last ones later. A method that has no value for it is given r²SCAN+rVV10's in the fates. Those and the uptakes are a freshly dosed layer's, before any co-reactant. A star marks what is bound to the surface, and ·H a molecule or ligand that has taken up a hydrogen.", "rates": {"about": "Rates are by transition-state theory, from each named method's energies on r²SCAN+rVV10's structures, with a value for each temperature. The spread is the range of the methods' logarithms. rev-vdW-DF2 and optB88-vdW are close kin, so their agreement shows little. Gases are ideal, with their translation, rigid rotation, symmetry number and spin. Calculated vibrations are r²SCAN+rVV10's harmonic ones, of the whole molecule and of the surface's light atoms that it engages. A small imaginary one counts as real, and any under 50 cm⁻¹ is raised to that. Estimated vibrations come from a rule of ours, which turns a gas's rigid motions into soft vibrations and is fitted to calculated ones, so their prefactors are only typical ones. On 919 calculated states, most of them outside that fit, it misses the free energy's thermal part by 12% on average (about 13-fold in a rate at 280 °C), and by far more with bulky ligands, so it's shifted to match a like calculated state where there is one. For a bulky precursor that is bonded or reacting on an insulator's layer, that shift instead comes from fits of ours to how tightly its structure is held, made on about 4,000 calculated states. With each face left out in turn, they miss those states' thermal part by 5% on average (about threefold in a rate at 250 °C). They're less sure in the most crowded states, and at a top that is no saddle. Every site is taken to cover 0.2 nm², to match the calculated one, to ignore its neighbours and to trap each molecule that strikes it while it's empty. Desorption follows from that by detailed balance. “At once” marks a constant over kT/h, about 10¹³ s⁻¹, where this theory fails and no spread is given. A reaction's rate is how fast an unreacted site is converted for good, if that were its only reaction. A product can fall back until its by-product leaves, or until a further step uses it up, which is assumed to take a second. Only the time that a site spends unreacted is counted, so a rate can exceed that step's. A layer's group that leaves as a molecule counts as lost only once it's in the gas. The rate includes the wait for a molecule, so it can't exceed the collisions, and methods that all reach that limit may still differ on the barrier. Tunnelling, other conformers and a weakly bound molecule's free gliding are left out, so the spread isn't the whole error. These are single steps on an ideal face, and not rates of growth.", "celsius": [150, 250, 350], "pressures_Pa": {"precursor": 10, "inhibitor": 100, "co-reactant": 100}}, "surfaces": {"F-covered TiN": {"is": "TiN(111), with a full layer of F in the places of the next N", "note": "The full, ordered layer is an idealised ending.", "work_function_eV": {"r²SCAN+rVV10": 4.31}}, "SiOCH": {"is": "methylated amorphous SiO₂ (a model of SiOCH), with 2.8 Si–CH₃ and 1.4 OH per nm²", "note": "This is one patch of 1.5 nm² of one glass, whose sites differ from each other and from other patches'. It has strained small rings, and hollows about 5 Å deep. Its methyls are all on top, where a real low-k film also has them inside, and often pores.", "slab's_band_edges_from_the_vacuum_eV": {"r²SCAN+rVV10": {"highest_filled": -7.73, "lowest_empty": -1.43}, "HSE06-D3(BJ)": {"highest_filled": -8.57, "lowest_empty": -1.24}}}}, "precursor_on_the_clean_surfaces": {"F-covered TiN": {"cell": "0.93 nm², 108 atoms before the gas, 3×3 k-points and 570 eV", "whole_molecule": {"held_by": "no bond or hydrogen bond, going by distances", "shortest_distances_Å": {"its H to the face's F": 2.38}, "bader_charge_of_the_bound_molecule_e": 0.05, "binding_energy_eV": {"r²SCAN+rVV10": -0.76, "rev-vdW-DF2": -0.67, "optB88-vdW": -0.99, "spread": "0.32 eV (42%)"}, "vibrations": "calculated", "desorption": {"log10_prefactor_per_second_at_250_C": 17.1, "log10_rate_constant_per_second": {"r²SCAN+rVV10": [9.3, 10.8, 11.8], "rev-vdW-DF2": [10.4, 11.7, 12.6], "optB88-vdW": [6.5, 8.6, 9.9], "spread": [3.9, 3.1, 2.7]}}}, "fastest_reaction_by_r²SCAN+rVV10_at_250_C": {"equation": "Ru(EtCp)₂ → C₁₄H₁₇Ru* + H*, by C–H scission", "doubts": ["Its top is the highest structure on the lowest way through all that DFT's search calculated, and may be no true saddle.", "Some of these results are doubtful; see the notes after them."], "sort": "scission of one of its C–H bonds", "lengths_at_its_top_Å": {"C–H, parting": 1.62, "H–F, forming": 0.97}, "bader_charge_of_the_gas's_atoms_at_its_end_e": 0.18, "barrier_eV": {"r²SCAN+rVV10": 3.78, "rev-vdW-DF2": 3.95, "optB88-vdW": 4.09, "spread": "0.31 eV (8%)"}, "top_eV": {"r²SCAN+rVV10": 3.02, "rev-vdW-DF2": 3.28, "optB88-vdW": 3.09, "spread": "0.26 eV (9%)"}, "reaction_energy_eV": {"r²SCAN+rVV10": 1.58, "rev-vdW-DF2": 1.71, "optB88-vdW": 1.53, "spread": "0.18 eV (11%)"}, "vibrations": "calculated", "log10_prefactor_per_second_at_250_C": 11.4, "notes_on_the_results": {"doubts": ["An approximate top stands in for its transition state, so its rate is rough."]}}, "log10_rate_of_the_fastest_reaction_per_site_per_second": {"r²SCAN+rVV10": [-38.2, -31.2, -26.7], "rev-vdW-DF2": [-41.3, -33.8, -28.7], "optB88-vdW": [-39.0, -31.9, -27.1], "spread": [3.1, 2.6, 2.0]}}, "SiOCH": {"cell": "1.45 nm², 109 atoms before the gas, 1×1 k-points and 540 eV", "whole_molecule": {"held_by": "no bond or hydrogen bond, going by distances", "shortest_distances_Å": {"its C to the face's H": 2.1}, "bader_charge_of_the_bound_molecule_e": 0.03, "binding_energy_eV": {"r²SCAN+rVV10": -0.84, "rev-vdW-DF2": -0.77, "optB88-vdW": -1.1, "HSE06-D3(BJ)": -0.97, "ωB97M-V": -0.9, "spread": "0.33 eV (39%)"}, "vibrations": "calculated", "desorption": {"log10_prefactor_per_second_at_250_C": 17.3, "log10_rate_constant_per_second": {"r²SCAN+rVV10": [8.6, 10.3, 11.4], "rev-vdW-DF2": [9.3, 10.9, 11.9], "optB88-vdW": [5.5, 7.8, 9.3], "HSE06-D3(BJ)": [7.0, 9.0, 10.3], "ωB97M-V": [7.8, 9.6, 10.8], "spread": [3.8, 3.1, 2.6]}}}, "fastest_reaction_by_r²SCAN+rVV10_at_250_C": {"equation": "O–H* + Ru(EtCp)₂ → O–Ru(EtCp)* + EtCpH", "doubts": ["Some of these results are doubtful; see the notes after them."], "sort": "exchange of its EtCp with the face's O–H", "lengths_at_its_top_Å": {"O–H, parting": 1.24, "H–C, forming": 1.35, "Ru–O, forming": 2.17}, "barrier_eV": {"r²SCAN+rVV10": 2.02, "rev-vdW-DF2": 1.98, "optB88-vdW": 1.91, "HSE06-D3(BJ)": 2.21, "ωB97M-V": 2.35, "spread": "0.44 eV (22%)"}, "top_eV": {"r²SCAN+rVV10": 1.18, "rev-vdW-DF2": 1.2, "optB88-vdW": 0.81, "HSE06-D3(BJ)": 1.24, "ωB97M-V": 1.44, "spread": "0.63 eV (53%)"}, "reaction_energy_with_the_by_product_in_the_gas_eV": {"r²SCAN+rVV10": 1.98, "rev-vdW-DF2": 1.89, "optB88-vdW": 1.57, "HSE06-D3(BJ)": 1.96, "ωB97M-V": 2.02, "spread": "0.45 eV (23%)"}, "desorption_barrier_of_the_by_product_eV": {"r²SCAN+rVV10": 1.73, "rev-vdW-DF2": 1.62, "optB88-vdW": 1.71, "HSE06-D3(BJ)": 1.57, "ωB97M-V": 1.57, "spread": "0.16 eV (9%)"}, "vibrations": "calculated", "log10_prefactor_per_second_at_250_C": 12.2, "notes_on_the_results": {"doubts": ["A stretch of its way has no located saddle, and a higher one may lie there."]}}, "log10_rate_of_the_fastest_reaction_per_site_per_second": {"r²SCAN+rVV10": [-18.6, -14.5, -11.5], "rev-vdW-DF2": [-17.8, -13.6, -10.9], "optB88-vdW": [-13.9, -10.6, -8.3], "HSE06-D3(BJ)": [-18.7, -14.3, -11.4], "ωB97M-V": [-19.5, -15.1, -12.5], "spread": [5.6, 4.5, 4.2]}}}, "inhibitor_on_the_clean_surfaces": {"F-covered TiN": {"cell": "0.93 nm², 108 atoms before the gas, 3×3 k-points and 570 eV", "whole_molecule": {"held_by": "no bond or hydrogen bond, going by distances", "shortest_distances_Å": {"its H to the face's F": 2.5}, "bader_charge_of_the_bound_molecule_e": 0.04, "binding_energy_eV": {"r²SCAN+rVV10": -0.51, "rev-vdW-DF2": -0.42, "optB88-vdW": -0.65, "spread": "0.23 eV (45%)"}, "vibrations": "calculated", "desorption": {"log10_prefactor_per_second_at_250_C": 16.7, "log10_rate_constant_per_second": {"r²SCAN+rVV10": [11.9, 12.9, "at once"], "rev-vdW-DF2": ["at once", "at once", "at once"], "optB88-vdW": [10.3, 11.6, 12.4]}}}, "fastest_reaction_by_r²SCAN+rVV10_at_250_C": {"equation": "F* + SiMe₃(NMe₂) → NMe₂* + SiMe₃F", "doubts": ["Some of these results are doubtful; see the notes after them."], "sort": "a swap of its NMe₂ for the face's F", "lengths_at_its_top_Å": {"Si–N, parting": 2.4, "Si–F, forming": 1.73, "N–Ti, forming": 2.29}, "barrier_eV": {"r²SCAN+rVV10": 2.8, "rev-vdW-DF2": 3.07, "optB88-vdW": 3.03, "spread": "0.27 eV (10%)"}, "top_eV": {"r²SCAN+rVV10": 2.29, "rev-vdW-DF2": 2.65, "optB88-vdW": 2.38, "spread": "0.36 eV (16%)"}, "reaction_energy_with_the_by_product_in_the_gas_eV": {"r²SCAN+rVV10": 0.67, "rev-vdW-DF2": 0.79, "optB88-vdW": 0.72, "spread": "0.12 eV (18%)"}, "vibrations": "calculated", "log10_prefactor_per_second_at_250_C": 8.8, "notes_on_the_results": {"doubts": ["Its saddle is that of one stage of the reaction, and wasn't joined to the reactants and the product, so a higher one may lie on the way."]}}, "log10_rate_of_the_fastest_reaction_per_site_per_second": {"r²SCAN+rVV10": [-31.4, -26.0, -22.2], "rev-vdW-DF2": [-35.8, -29.5, -25.2], "optB88-vdW": [-32.6, -26.9, -23.0], "spread": [4.4, 3.5, 3.0]}}, "SiOCH": {"cell": "1.45 nm², 109 atoms before the gas, 1×1 k-points and 540 eV", "whole_molecule": {"held_by": "1 hydrogen bond between its N and the face's H", "shortest_distances_Å": {"its N to the face's H": 1.68}, "bader_charge_of_the_bound_molecule_e": 0.08, "binding_energy_eV": {"r²SCAN+rVV10": -0.84, "rev-vdW-DF2": -0.79, "optB88-vdW": -0.98, "HSE06-D3(BJ)": -0.88, "ωB97M-V": -0.82, "spread": "0.19 eV (23%)"}, "vibrations": "calculated", "desorption": {"log10_prefactor_per_second_at_250_C": 18.2, "log10_rate_constant_per_second": {"r²SCAN+rVV10": [9.3, 11.0, 12.2], "rev-vdW-DF2": [9.9, 11.5, 12.6], "optB88-vdW": [7.6, 9.7, 11.0], "HSE06-D3(BJ)": [8.8, 10.6, 11.8], "ωB97M-V": [9.5, 11.2, 12.3], "spread": [2.3, 1.8, 1.6]}}}, "fastest_reaction_by_r²SCAN+rVV10_at_250_C": {"equation": "O–H* + SiMe₃(NMe₂) → O–SiMe₃* + HNMe₂", "sort": "exchange of its NMe₂ with the face's O–H", "lengths_at_its_top_Å": {"O–H, parting": 1.65, "H–N, forming": 1.05, "Si–O, forming": 2.31}, "barrier_eV": {"r²SCAN+rVV10": 0.56, "rev-vdW-DF2": 0.52, "optB88-vdW": 0.49, "HSE06-D3(BJ)": 0.58, "ωB97M-V": 0.5, "spread": "0.09 eV (16%)"}, "top_eV": {"r²SCAN+rVV10": -0.28, "rev-vdW-DF2": -0.27, "optB88-vdW": -0.49, "HSE06-D3(BJ)": -0.3, "ωB97M-V": -0.32, "spread": "0.22 eV (79%)"}, "reaction_energy_with_the_by_product_in_the_gas_eV": {"r²SCAN+rVV10": -1.0, "rev-vdW-DF2": -0.93, "optB88-vdW": -1.06, "HSE06-D3(BJ)": -1.07, "ωB97M-V": -1.02, "spread": "0.14 eV (14%)"}, "desorption_barrier_of_the_by_product_eV": {"r²SCAN+rVV10": 0.41, "rev-vdW-DF2": 0.4, "optB88-vdW": 0.57, "HSE06-D3(BJ)": 0.46, "ωB97M-V": 0.45, "spread": "0.17 eV (41%)"}, "vibrations": "calculated", "log10_prefactor_per_second_at_250_C": 11.9}, "log10_rate_of_the_fastest_reaction_per_site_per_second": {"r²SCAN+rVV10": [0.6, 0.3, 0.0], "rev-vdW-DF2": [0.5, 0.2, 0.0], "optB88-vdW": [3.0, 2.2, 1.7], "HSE06-D3(BJ)": [0.8, 0.4, 0.2], "ωB97M-V": [1.1, 0.6, 0.4], "spread": [2.5, 2.0, 1.7]}}}, "inhibitor_layers": {"F-covered TiN": {"no_layer": "No layer was built, since by r²SCAN+rVV10 the whole molecule leaves within a second even at 100 °C, and no reaction that was found would leave a lasting product within an hour at 1 kPa and up to 400 °C."}, "SiOCH": {"form": "a layer of SiC₃H₉ from SiMe₃(NMe₂), held by Si–O bonds, in place of some of the face's H (SiMe₃(NMe₂) + H* → SiC₃H₉* + C₂H₇N)", "doubts": ["Some of these results are doubtful; see the notes after them."], "molecules_in_the_cell": 1, "molecules_per_nm2": 0.7, "height_Å": 3.1, "bonds_to_the_face": {"Si–O": {"for_each_molecule": 1.0, "mean_Å": 1.65}}, "share_of_the_face_hidden_from_above": 0.2, "widest_opening_from_above_Å": 10.4, "face's_protons_left_in_the_cell": {"O–H": 1}, "energy_of_adding_the_first_eV": {"r²SCAN+rVV10": -1.0, "rev-vdW-DF2": -0.94, "optB88-vdW": -1.09, "HSE06-D3(BJ)": -1.1, "ωB97M-V": -1.03, "spread": "0.16 eV (16%)"}, "loss_by_H₂": {"equation": "C₃H₉Si* + H₂ → C₃H₁₀Si + H*", "top_eV": {"r²SCAN+rVV10": 2.55, "rev-vdW-DF2": 2.48, "optB88-vdW": 2.53, "HSE06-D3(BJ)": 2.57, "ωB97M-V": 2.67, "spread": "0.19 eV (7%)"}, "reaction_energy_with_the_by_product_in_the_gas_eV": {"r²SCAN+rVV10": 1.37, "rev-vdW-DF2": 1.31, "optB88-vdW": 1.5, "HSE06-D3(BJ)": 1.38, "ωB97M-V": 1.38, "spread": "0.19 eV (14%)"}, "vibrations": "calculated", "log10_rate_per_molecule_per_second": {"r²SCAN+rVV10": [-27.3, -21.4, -17.4], "rev-vdW-DF2": [-26.5, -20.7, -16.8], "optB88-vdW": [-27.1, -21.2, -17.2], "HSE06-D3(BJ)": [-27.5, -21.5, -17.5], "ωB97M-V": [-28.8, -22.6, -18.4], "spread": [2.3, 1.9, 1.6]}}, "notes_on_the_results": {"doubts": ["The layer that we call full hides 20% of the face, not counting the face's own groups, and has an opening 10.4 Å wide. One more molecule can be added, and only our criterion on its energy stops the layer there."]}}}, "precursor_on_a_full_layer": {"SiOCH": {"cell": "1.45 nm², with 121 atoms in the slab and its layer, 1×1 k-points and a cutoff of 540 eV", "whole_molecule": {"held_by": "no bond or hydrogen bond, going by distances", "shortest_distances_Å": {"its C to the face's H": 2.61}, "height_of_its_Ru_above_the_undisturbed_layer's_highest_heavy_atom_Å": 0.3, "bader_charge_of_the_bound_molecule_e": 0.01, "binding_energy_eV": {"r²SCAN+rVV10": -0.72, "rev-vdW-DF2": -0.67, "optB88-vdW": -0.98, "HSE06-D3(BJ)": -0.82, "ωB97M-V": -0.82, "spread": "0.31 eV (43%)"}, "vibrations": "estimated", "desorption": {"log10_prefactor_per_second_at_250_C": 18.2, "log10_rate_constant_per_second": {"r²SCAN+rVV10": [10.9, 12.4, "at once"], "rev-vdW-DF2": [11.6, 12.9, "at once"], "optB88-vdW": [7.9, 9.9, 11.2], "HSE06-D3(BJ)": [9.7, 11.4, 12.5], "ωB97M-V": [9.7, 11.4, 12.5], "spread": [3.7, 3.0, null]}}}, "fastest_reaction_by_r²SCAN+rVV10_at_250_C": {"equation": "O–H* + Ru(EtCp)₂ → O–Ru(EtCp)* + EtCpH", "sort": "exchange of its EtCp with the face's O–H", "lengths_at_its_top_Å": {"O–H, parting": 1.26, "H–C, forming": 1.35, "Ru–O, forming": 2.14}, "barrier_eV": {"r²SCAN+rVV10": 2.51, "rev-vdW-DF2": 2.48, "optB88-vdW": 2.36, "HSE06-D3(BJ)": 2.73, "ωB97M-V": 2.84, "spread": "0.48 eV (19%)"}, "top_eV": {"r²SCAN+rVV10": 1.79, "rev-vdW-DF2": 1.81, "optB88-vdW": 1.38, "HSE06-D3(BJ)": 1.9, "ωB97M-V": 2.01, "spread": "0.63 eV (35%)"}, "reaction_energy_with_the_by_product_in_the_gas_eV": {"r²SCAN+rVV10": 2.46, "rev-vdW-DF2": 2.47, "optB88-vdW": 2.09, "HSE06-D3(BJ)": 2.47, "ωB97M-V": 2.47, "spread": "0.38 eV (15%)"}, "desorption_barrier_of_the_by_product_eV": {"r²SCAN+rVV10": 1.43, "rev-vdW-DF2": 1.43, "optB88-vdW": 1.5, "HSE06-D3(BJ)": 1.28, "ωB97M-V": 1.28, "spread": "0.22 eV (15%)"}, "vibrations": "estimated", "log10_prefactor_per_second_at_250_C": 12.8}, "log10_rate_of_the_fastest_reaction_per_site_per_second": {"r²SCAN+rVV10": [-24.7, -19.2, -15.8], "rev-vdW-DF2": [-24.7, -19.3, -16.0], "optB88-vdW": [-20.2, -15.6, -12.7], "HSE06-D3(BJ)": [-24.8, -19.7, -16.6], "ωB97M-V": [-25.2, -20.5, -17.4], "spread": [5.0, 4.9, 4.7]}}}, "precursor_on_a_layer_with_one_molecule_missing": {"SiOCH": "The cell holds one molecule, so this is the clean surface."}, "comparison": {"about": "These are calculated steps on ideal slabs, and no forecast of whether or where a film grows, even where the methods agree. A rule that we built on such steps called 22 of 50 published cases of selective deposition rightly (44%), where always saying “no selectivity” gets 25. What follows comes from the same states as the rates above. The precursor's uptake is how often an empty site gains it for at least a second. Where the bound molecule stays that long, every collision is assumed to count, less any that a calculated saddle before that state turns back. Otherwise it's the collisions times the chance of its likeliest reaction that leaves its central atom there. It has a range where a product can fall back or carry that atom off, or where the whole molecule, if it ignored its neighbours, would fill most sites but leaves within a second, as the further step that uses that state up takes a second or no time. Where r²SCAN+rVV10 has a by-product leave within that second, its calculated exit is the further step, and gives no range. By our own criterion the inhibitor stays where a lone molecule takes the layer's form within 100 s at 100 Pa, and then can't return to the gas within a second. A form that loses an H to a metal, or an acidic one to a bare metallic nitride's N or a metal's adsorbed O (whose hop to the metal is assumed), stays instead unless it's over 0.2 eV uphill in free energy, with that H adsorbed or gone as H₂ at 0.1 Pa, and always where we lack the H's energy. The layer is then taken to be complete, unless heat removes one of its molecules, or takes one over the top of a scission on a metal (other than a β hydrogen's), within a second, which may only thin it, and the precursor then has no rate. Nor has it where a form that wouldn't last crosses such a top, or loses one of two fragments other than H, sooner than it returns to the gas. Otherwise, where no form stays the surface is taken to be clean, though a few molecules may still break there, and where only another form does, whose layer wasn't calculated, the precursor has no rate. A layer is full by our own cut-off on what a further molecule gains, and a missing molecule's site is as it was before the inhibitor came. Further bonds, cross-links and reactions of a molecule's leftover ligands are left out, and only a few sorts of loss were searched. A form that has given off a by-product is assumed not to return, though on a hydroxylated oxide it might, by taking a neighbouring OH's proton.", "the_inhibitor's_fate": {"F-covered TiN": {"r²SCAN+rVV10": ["reacts too slowly to stay", "reacts too slowly to stay", "reacts too slowly to stay"], "rev-vdW-DF2": ["reacts too slowly to stay", "reacts too slowly to stay", "reacts too slowly to stay"], "optB88-vdW": ["reacts too slowly to stay", "reacts too slowly to stay", "reacts too slowly to stay"]}, "SiOCH": {"note": "These leave out its decomposition, which has no calculated rate.", "r²SCAN+rVV10": ["stays", "stays", "stays"], "rev-vdW-DF2": ["stays", "stays", "stays"], "optB88-vdW": ["stays", "stays", "stays"], "HSE06-D3(BJ)": ["stays", "stays", "stays"], "ωB97M-V": ["stays", "stays", "stays"]}}, "log10_of_the_precursor's_uptake_on_F-covered TiN_over_that_on_SiOCH": {"without the inhibitor": {"r²SCAN+rVV10": ["-23.5 to -19.6", -16.8, -15.2], "rev-vdW-DF2": ["-26.4 to -23.5", -20.2, -17.7], "optB88-vdW": ["-28.8 to -25.1", -21.3, -18.9], "spread": [5.5, 4.5, 3.7]}}, "at_250_C": {"the inhibitor": "By r²SCAN+rVV10, on F-covered TiN the inhibitor reacts too slowly to stay, and on SiOCH it stays. On SiOCH one more molecule would still lower the free energy, by about 0.4 eV, so a real layer may be denser, and may block better. On SiOCH the layer that we call full hides only 20% of the face, not counting any groups of the face's own. On SiOCH no rate is given for the layer's loss by heat.", "without the inhibitor": "By r²SCAN+rVV10, on F-covered TiN the precursor is taken up by reacting (Ru(EtCp)₂ → C₁₄H₁₇Ru* + H*, by C–H scission), at under 10^-10 s⁻¹. On F-covered TiN the top is approximate, so the rate is rough. On F-covered TiN that reaction may have an easier way than the one that is given, so the rate may be too low. On SiOCH the precursor is taken up by reacting (O–H* + Ru(EtCp)₂ → O–Ru(EtCp)* + EtCpH), at under 10^-10 s⁻¹. On SiOCH part of that reaction's way has no calculated top, so the rate may be too high. Its calculated uptake is at least tenfold faster on SiOCH by all 3 methods. It's under 10^-4 s⁻¹ on both by all 3 methods."}}, "run_times": {"about": "Measured hours of all the calculations that this pair draws on, most of which other records share. A card is a GPU.", "programs": ["dft", "dft", "PET-MAD-S 1.6.0", "simple-dftd3 1.7"], "r²SCAN+rVV10": {"core_hours": 1858.17, "card_hours": 0.04}, "rev-vdW-DF2": {"core_hours": 37.83}, "optB88-vdW": {"core_hours": 40.54}, "HSE06-D3(BJ)": {"core_hours": 0.42, "card_hours": 0.15}, "ωB97M-V": {"core_hours": 1.03, "card_hours": 0.32}, "searches, and other runs": {"core_hours": 278.02, "card_hours": 0.11}}}